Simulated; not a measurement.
{"formula": "YInO3", "space_group": "P6_3cm", "property": "band gap's change with temperature", "method": {"name": "the non-adiabatic theory of Allen, Heine and Cardona, with r²SCAN's electrons and harmonic phonons from displaced atoms in a supercell, and a learned potential's thermal expansion", "program": "VASP 6.6.1, with our DFT code for the Born charges, the electronic permittivity and the expansion's effect on the gap; UPET 0.3.1 for the learned potentials; phonopy 4.13.0 to test the phonons; and our own scripts for the force constants, the longest polar waves, Fröhlich's estimate and the expansion", "known_error": "In our tests on tetrahedral group IV, III–V and II–VI semiconductors, 12 slopes near 300 K were typically 12% off measurement, mostly too gentle, and 15 zero-point shifts 40% off (most against the values in Miglio et al., arXiv:2011.12765), mostly too large in size, but other crystals may err far more: in LiH the method missed nearly all of the gap's measured fall from 0 to 300 K."}, "notes": ["Each shift, and each change of the cell, is from the static crystal, whose atoms are at rest. A band edge's shift is positive upward in energy. The edges' wave vectors are the ground state's, and a real or warm crystal may order its valleys otherwise. Excitons, spin–orbit coupling and the phonons' anharmonicity are left out.", "The thermal expansion is by the quasi-harmonic approximation to first order, in the learned potential PET-OMAD, on a structure that the potential relaxed and DFT didn't. Its strains are put on the cell that is given, and DFT gives their effect on the gap.", "Such potentials' expansions are typically 10 to 20% off measurement, and sometimes far more, and they often err on which axis expands more.", "The phonons were calculated in one supercell, of 90 atoms and with one wave vector for its electrons, and interpolated to a mesh of 12×12×6, with a correction for longer polar waves.", "A broadening of the levels by 20 meV leaves the polar phonons' part of the slope unsure by about 20%, and usually too steep.", "The interpolation has the atoms' dipoles but not their quadrupoles, which overstates the piezoelectric coupling to sound, and can steepen the gap's fall by a few hundredths of a meV/K.", "Fröhlich's binding, αħω, is what the field of the polar phonons alone would give a carrier at its band edge, and is only for comparison. Its mass is the square of the mean of √m over directions and over the edge's bands, a polar phonon's energy from the edge.", "A band edge's k is in the reciprocal vectors of the cell that is given.", "The gap at 300 K is the ground state's gap plus the shift, so it has that gap's error.", "The remaining notes are on the crystal's structure and ground state.", "The gap in r²SCAN is typically 20 to 30% too narrow, by our tests."], "caution": "The crystal's structure or ground state is in some doubt; see the notes after the results.", "values": {"slope_at_300_K_meV_per_K": -0.67, "zero_point_shift_meV": -409, "shift_at_300_K_meV": -511, "change_from_0_to_300_K_meV": -102, "band_gap_at_300_K_in_r²SCAN_eV": 2.12, "by_vibrations_at_a_fixed_lattice": {"slope_at_300_K_meV_per_K": -0.59, "zero_point_shift_meV": -383, "shift_at_300_K_meV": -473}, "by_thermal_expansion": {"slope_at_300_K_meV_per_K": -0.08, "zero_point_shift_meV": -26, "shift_at_300_K_meV": -38}, "valence_edge_at_a_fixed_lattice": {"at": "a point near k = (0.38, 0, 0)", "slope_at_300_K_meV_per_K": 0.35, "zero_point_shift_meV": 248, "shift_at_300_K_meV": 302}, "conduction_edge_at_a_fixed_lattice": {"at": "Γ", "slope_at_300_K_meV_per_K": -0.24, "zero_point_shift_meV": -135, "shift_at_300_K_meV": -171}, "frohlich_coupling": {"hole": 4.1, "electron": 1.5}, "frohlich_binding_meV": {"hole": 272, "electron": 101}, "frohlich_mass_m_e": {"hole": 2.9, "electron": 0.4}, "mean_electronic_permittivity": 4.1, "mean_static_permittivity": 12.5, "mean_polar_phonon_meV": 67, "mean_phonon_meV": 40, "rms_displacement_along_one_axis_pm": {"O": {"0 K": 5.5, "300 K": 7.6}, "Y": {"0 K": 3.5, "300 K": 6.4}, "In": {"0 K": 3.3, "300 K": 6.5}}, "volume_change_in_a_learned_potential_percent": {"0 K": 0.7, "300 K": 1.04}, "axes_change_at_300_K_in_a_learned_potential_percent": {"a": 0.41, "c": 0.22}}, "measured": ["Measured: band gap 3.8 eV (powder, diffuse reflectance edge).", "Measured: static permittivity 10 (295 K, impedance spectroscopy).", "Measured: static permittivity 10 (hexagonal, 298 K, impedance analysis)."], "structure": {"cell": {"a": 6.288, "c": 12.27}, "sites": [["Y", "2a", 0, 0, 0], ["Y", "4b", "1/3", "2/3", 0.0356], ["In", "6c", 0.3334, 0, 0.2702], ["O", "2a", 0, 0, 0.3022], ["O", "4b", "1/3", "2/3", 0.2422], ["O", "6c", 0.3059, 0, 0.0991], ["O", "6c", 0.3622, 0, 0.4397]], "relaxed_in": "r²SCAN", "starting_structure": "a measured one from the Crystallography Open Database"}, "ground_state": {"method": "r²SCAN", "program": "our DFT code", "energy_above_hull_meV_per_atom": 4, "band_gap_eV": 2.64, "magnetic_order": "none"}, "notes_on_the_results": {"notes": ["A second learned potential, PET-MAD, gives its own expansion, likewise of a structure that it relaxed, which moves the gap by −25 meV at 0 K and −38 meV at 300 K, with a slope of −0.079 meV/K.", "Halving that mesh moves the shifts at 0 and 300 K by 20 and 16 meV, and the slope by 0.03 meV/K.", "In VASP's runs for the vibrations, the gap between the wave vectors of the ground state's edges is 2.63 eV before any shift.", "The remaining notes are on the crystal's structure and ground state.", "Learned potentials relaxed some other structures of this formula and put them higher, and DFT didn't calculate them, so one may still be lower."]}, "run_times": {"this_property": ["Our DFT code, r²SCAN single point, 8 runs (30 atoms): from 23 s (75 k-points) to 29 s (108 k-points) on 4 vCPUs (AMD EPYC), summing to 3.6 min.", "Our DFT code, r²SCAN DFPT permittivity and Born charges with their ground state (30 atoms, 75 k-points, further k-points of its own for the field's response): 63 s on 4 vCPUs (AMD EPYC 9R45).", "The learned potential PET-OMAD, relaxation, and quasi-harmonic phonons in supercells (30-atom unit cell): 10 min on 4 vCPUs (AMD EPYC).", "Our DFT code, r²SCAN single point with band energies, 7 runs (30 atoms, 32 k-points, bands at 36 k-points): 15 to 16 s each on 16 vCPUs (AMD EPYC), summing to 1.8 min.", "Our DFT code, r²SCAN single point with band energies (30 atoms, 32 k-points, bands at 1 k-point): 19 s on 4 vCPUs (AMD EPYC).", "The learned potential PET-MAD, relaxation, and quasi-harmonic phonons in supercells (30-atom unit cell): 15 min on 4 vCPUs (AMD EPYC)."]}}